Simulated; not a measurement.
{"formula": "C4H10N3O5P", "space_group": "P-1", "property": "band gap under pressure", "method": {"name": "r²SCAN+rVV10, from cells of slightly less and more volume with the shape and atoms relaxed, at 0 K", "program": "dft", "known_error": "In our tests of r²SCAN on nine mostly stiff crystals without moments, the gap's dE/d ln V was on average 1.0 eV from the measured one and its dE/dP 7 meV per GPa, though a soft crystal's error per GPa can be many times that."}, "notes": ["Its molecules, chains or layers are only weakly bound to one another, so the modulus, and any slope per GPa, is rough.", "The remaining notes are on the crystal's structure and ground state.", "In a crystal of molecules, the gap in r²SCAN+rVV10 was typically 35 to 45% narrower than by G₀W₀ in our tests."], "caution": "Some of these results are doubtful; see the notes after them.", "structure": {"cell": {"a": 6.141, "b": 8.491, "c": 9, "alpha": 107.07, "beta": 106.53, "gamma": 96.52}, "sites": [["C", "2i", 0.0046, 0.3575, 0.0906], ["C", "2i", 0.0652, 0.895, 0.1138], ["C", "2i", 0.2393, 0.3944, 0.1051], ["C", "2i", 0.3137, 0.2752, 0.003], ["H", "2i", 0.063, 0.5535, 0.8298], ["H", "2i", 0.1493, 0.1271, 0.2957], ["H", "2i", 0.2172, 0.0424, 0.8162], ["H", "2i", 0.2239, 0.4906, 0.5404], ["H", "2i", 0.3221, 0.7584, 0.3731], ["H", "2i", 0.3049, 0.2402, 0.5759], ["H", "2i", 0.3567, 0.5096, 0.1931], ["H", "2i", 0.3792, 0.0559, 0.2361], ["H", "2i", 0.3821, 0.0967, 0.643], ["H", "2i", 0.4906, 0.2834, 1.0014], ["P", "2i", 0.1676, 0.7441, 0.5597], ["O", "2i", 0.0828, 0.2977, 0.4473], ["O", "2i", 0.1605, 0.7332, 0.3807], ["O", "2i", 0.3054, 0.6108, 0.6076], ["O", "2i", 0.3048, 0.9145, 0.6844], ["O", "2i", 0.4366, 0.2114, 0.6469], ["N", "2i", 0.1457, 0.7824, 0.0149], ["N", "2i", 0.1616, 0.1334, 0.8958], ["N", "2i", 0.2055, 0.0383, 0.2199]], "relaxed_in": "r²SCAN+rVV10", "starting_structure": "a measured one from the Crystallography Open Database"}, "values": {"gap_slope_with_pressure_meV_per_GPa": 5.8, "gap_slope_with_log_volume_eV": -0.1, "least_direct_gap_slope_with_log_volume_eV": null, "hydrostatic_bulk_modulus_GPa": 17.4}, "ground_state": {"method": "r²SCAN+rVV10", "program": "dft", "energy_above_hull_meV_per_atom": 118, "band_gap_eV": 3.33, "magnetic_order": "none"}, "notes_on_the_results": {"notes": ["With 2% less and more volume (steps of 0.02 in ln V), and the shape and atoms relaxed, the pressure changes by +0.37 and −0.32 GPa, which is a bulk modulus of 17.4 GPa. Each 1% of volume changes a by 0.27%, b by 0.15% and c by 0.69%, and the angles too.", "The r²SCAN+rVV10 gap changes by +2 meV when squeezed and by −2 meV when stretched, so dE/d ln V is −0.10 eV and dE/dP is 5.8 meV per GPa.", "The least direct gap changes by −17 meV when squeezed and by −7 meV when stretched. Those make no single slope. The squeezed side alone gives a dE/d ln V of 0.84 eV and the stretched side −0.34, and neither counts as a result.", "A slope of under 1 eV in the volume is within the method's error, so even its sign is unsure.", "The remaining notes are on the crystal's structure and ground state.", "Its volume ends 6% smaller than in the measured structure from which it began. The calculation leaves out thermal and zero-point expansion."]}, "run_times": {"this_property": ["r²SCAN+rVV10 relaxation in a fixed cell, 11 runs (46 atoms, 96 k-points): from 14 s (1 step) to 67 s (7 steps) on 16 vCPUs, summing to 7.1 min.", "r²SCAN+rVV10 single point with band energies, 3 runs (46 atoms, 36 k-points): from 11 s (bands at 53 k-points) to 19 s (bands at 80 k-points) on 16 vCPUs (AMD EPYC), summing to 46 s.", "Together these used 2.1 vCPU-hours."]}}